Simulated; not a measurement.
{"material": "amorphous B₅₆Si₄₄ oxide", "nominal_atomic_percent": {"B": 20.59, "O": 63.24, "Si": 16.18}, "how_its_cells_were_made": "The learned potential PET-MAD-S 1.6 cooled 6 melts of about 99 atoms (starting temperature 4100 to 4500 K) at 110 to 120 K/ps, with its pressure corrected to DFT's, to 45% of their starting temperature, and then to 300 K in a few ps. VASP, in r²SCAN+rVV10 without spin, then relaxed each glass's atoms and volume at 0 K. Springs kept the hot anions from pairing. So fast a quench leaves more disorder than a real glass has, and the composition may really crystallise or unmix.", "cell": "Number 3 of 6. One cell's values scatter about the glass's.", "atoms_in_the_cell": {"B": 20, "O": 62, "Si": 16}, "structure": {"method": "A learned potential's quench, last relaxed in r²SCAN+rVV10 by our DFT code.", "cubic_cell_side_angstrom": 11.212, "positions_angstrom": {"B": [[0.82, 0.23, 7.86], [10.68, 2.65, 4.19], [3.4, 1.39, 5.45], [7.38, 8.31, 3.41], [9.11, 6.79, 9.23], [9.91, 2.77, 1.7], [3.15, 8.1, 3.07], [8.05, 1.51, 7.57], [2.69, 8.82, 5.49], [0.95, 1.59, 5.99], [7.49, 0.55, 5.37], [4.33, 10.63, 6.33], [7.69, 5.79, 11.02], [3.91, 6.12, 6.14], [1.35, 8.87, 7.59], [4.25, 4.99, 8.27], [1.65, 1.9, 9.48], [10.65, 9.91, 2.47], [6.24, 9.82, 7.85], [1.61, 5.07, 5.63]], "O": [[9.66, 5.75, 3.26], [1.03, 10.17, 7.43], [0.89, 8.16, 8.65], [5.35, 4.85, 9.04], [2.91, 5.48, 5.47], [6.56, 10.37, 9.07], [6.85, 7.12, 3.79], [9.79, 10.86, 2.08], [2.59, 2.02, 10.47], [7.13, 3.96, 5.05], [1.12, 4.57, 6.8], [1.4, 5.62, 9.21], [6.86, 10.81, 4.65], [7.94, 6.32, 9.78], [7.68, 4.18, 2.53], [7.52, 0.51, 6.75], [7.35, 0.46, 2.07], [1.32, 0.64, 9.06], [10.91, 9.77, 3.82], [6.68, 4.88, 0.0], [1.04, 2.99, 8.93], [10.29, 6.61, 9.87], [7.12, 8.98, 7.21], [0.15, 1.07, 6.96], [5.74, 2.56, 3.22], [6.62, 9.2, 2.7], [4.35, 7.49, 2.92], [2.53, 8.21, 4.29], [2.51, 8.49, 1.93], [10.8, 7.39, 4.85], [5.31, 2.54, 10.59], [11.2, 9.11, 1.51], [8.36, 10.88, 11.01], [4.94, 0.09, 2.91], [3.95, 4.31, 0.1], [8.35, 2.74, 7.06], [4.84, 6.82, 5.43], [4.49, 0.75, 6.02], [9.08, 7.39, 8.0], [8.42, 6.17, 0.91], [4.13, 6.09, 7.48], [2.08, 8.25, 6.59], [10.52, 2.39, 2.86], [9.94, 4.07, 1.27], [5.32, 5.09, 3.47], [9.27, 1.87, 0.9], [8.67, 8.59, 3.72], [9.81, 3.45, 4.91], [0.53, 2.07, 4.8], [9.54, 9.25, 6.15], [8.24, 1.22, 8.88], [0.79, 5.12, 4.53], [5.01, 10.01, 7.31], [1.21, 7.4, 11.14], [0.68, 6.71, 2.43], [3.41, 9.97, 5.56], [3.4, 1.85, 4.17], [3.72, 2.02, 1.57], [3.28, 4.02, 8.29], [2.31, 1.54, 6.26], [8.12, 1.57, 4.72], [9.11, 9.93, 8.66]], "Si": [[6.46, 3.96, 3.55], [1.68, 4.33, 8.3], [9.96, 8.76, 4.67], [8.7, 0.4, 1.19], [8.72, 8.87, 7.49], [8.37, 3.0, 5.46], [8.06, 10.91, 9.44], [6.46, 10.77, 3.06], [0.65, 6.96, 9.7], [8.92, 5.08, 2.01], [11.12, 6.23, 3.76], [3.81, 2.65, 0.1], [4.45, 1.64, 2.96], [5.41, 4.19, 10.51], [5.31, 6.64, 3.9], [1.09, 7.92, 1.44]]}}, "density": {"method": "The volume that VASP's r²SCAN+rVV10 gave after the learned potential's quench.", "known_error": "It was 4% from the measured density (root mean square) in 45 oxide glasses and dense films.", "g_per_cm3": 1.95}, "thermal_conductivity": {"method": "Calculated by the harmonic theory of Allen and Feldman, in r²SCAN+rVV10 without spin, by our plane-wave PAW DFT code. That relaxed the cell's atoms again at its volume, to 0.003 eV/Å, and found its force constants by perturbation theory, at 500 eV and Γ. They were interpolated to 4×4×4 wavevectors, with the long-ranged forces of the Born charges. A mode's diffusivity sums its couplings to the others by the heat flux, and we gave that sum's delta function a Gaussian's standard deviation of 1.9 meV, which is four spacings of the lower half of the modes. The modes have Bose–Einstein statistics, and the structure is frozen at every temperature. Anharmonicity, the long free paths of sound waves, any electrons' heat and a film's interfaces are left out.", "known_error": "It usually reads low, and it failed its check on films. For about 55 bulk oxide glasses at room temperature, it gave a median 0.8 of the measured value, and 0.65 to 1.1 for eight in ten. About a quarter of those were measured as diffusivities, which we multiplied by our own heat capacities. For 19 oxide and nitride films the median was 0.8 too, but that range was 0.5 to 1.6, and it predicted the changes between one laboratory's films no better than assuming none. In–Zn and In–Ga–Zn oxides read 0.45 to 0.75, and no oxide of Hf or Zr could be checked. Other temperatures are nearly unchecked, and the cold values can be much lower still, as Si₃N₄'s was at 100 K.", "at_300_k_w_per_m_k": 0.657, "along_x_y_and_z_at_300_k_w_per_m_k": [0.592, 0.567, 0.811], "by_temperature_w_per_m_k": {"100 K": 0.322, "150 K": 0.439, "200 K": 0.529, "250 K": 0.6, "300 K": 0.657, "400 K": 0.743, "500 K": 0.804, "600 K": 0.847}}, "dielectric_response": {"method": "Perturbation theory in r²SCAN+rVV10 by our DFT code, on a shifted 2×2×2 mesh, with the ions' part from the harmonic modes at Γ. One soft mode can dominate that part in a cell.", "known_error": "These weren't themselves checked against measurements. In 356 oxide cells both constants were a median 2% above those of a method in VASP, whose static constant erred by about 25% against measured oxides. That one was 1.6 to 1.8 times too high for five of nine films with much La or Zr, and only 0.4 to 0.6 of the four highest measured constants, those of Nb₂O₅, SrTa₂O₆, LaLuO₃ and a bismuth borate.", "electronic_dielectric_constant": 2.08, "static_dielectric_constant": 3.37, "mean_born_charges_e": {"B": 2.24, "O": -1.54, "Si": 3.18}}, "run_times": ["r²SCAN+rVV10 relaxation, perturbation theory with a field and Allen–Feldman sums in our DFT code (98 atoms): 365 s on 16 vCPUs (AMD EPYC)."]}